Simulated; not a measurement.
{"material": "amorphous Al₂O₃", "defect": "interstitial N", "method": "These results are calculated by density functional theory, in the hybrid HSE06 unless a key names another functional. The film is modelled by 6 periodic cells, with no surface, which were chosen from 8 for a low energy and a wide gap. First the learned potential PET-MAD-S 1.6 quenched them from the melt at about 60 K/ps, with springs to keep hot anions from pairing. r²SCAN then aged each by keeping whichever of over 100 local disturbances lowered it, and r²SCAN+rVV10 relaxed it to zero stress. Plain r²SCAN then relaxed its atoms once more. Each site is a random hollow of a cell. The film only relaxes about the defect, and isn't melted or annealed with it, so an impurity that was there during growth may be bonded otherwise. The search can move the defect by a bond or more, and to another place at each charge. Our plane-wave PAW DFT code relaxed each charge at fixed volume and spin, first in r²SCAN (500 eV) from distorted starts and from the neighbouring charges' structures, and then in HSE06 (450 eV) from the best of those, at the k-point (¼, ¼, ¼), with Γ too for the band edges. Spin–orbit coupling and zero-point motion are left out. Charged cells have Kumagai and Oba's correction, and vertical levels that of Gake et al., both in our own code, with the film's dielectric constants from perturbation theory in r²SCAN, at Γ in one to three of its cells.", "known_error": "In our tests, mostly on vacancies, H and main-group guests in oxides and nitrides, a site's thermodynamic level in HSE06 moved by 0.05 eV in VASP at the same structures (root mean square), by 0.2 in a cell four times as large, and by 0.2 with 60% more starts, which moved a mean of six sites by 0.1. Most hardly moved, and a few by 1 eV or more. Those starts moved HSE06's vertical levels by 0.4 eV, and formation energies in both HSE06 and r²SCAN by 0.2, apart from two sites in Si₃N₄. Where we compared them, HSE06's gaps of such cells lay from about 1.5 eV under measured ones (SiO₂ and AlN) to about 1 over (Nb₂O₅), so whether a level near an edge is in a real film's gap isn't settled.", "check_against_measurements": "In HSE06, eleven vertical levels in amorphous oxides were 0.9 eV from measured absorption, photoemission and detrapping energies (root mean square), which misses our bar of 0.6, though an absorption also has the attraction that these leave out. The error in a change was 1.2 eV, against 2.1 for predicting none. HSE06's thermodynamic levels in two silicate glasses failed against redox potentials in melts: under 80% of pairs were in order, and changes were worse than predicting none. A melt compensates each charge and these cells don't, and the errors follow the defect's charge, by about 1 eV for each unit.", "definitions": "A level is the Fermi level at which two relaxed charges are equal in energy, whatever barrier lies between them. A vertical level keeps the atoms of its first charge, and has no attraction between electron and hole. Each method's edges are its own highest filled and lowest empty levels of the same cell with nothing added. They can be tail states, and they and the film's own traps can lie on the miscoordinated atoms that a fast quench leaves. U is the level at which a charge gains an electron less that at which it loses one. It is given only at sites where every carrier is on or beside the defect, so its mean needn't be the difference of the mean levels. A carrier counts as spread if under about half of it lies in a sphere of 15 atoms' volume. So small a cell can't hold a shallow, hydrogen-like state. A state with no unpaired electron is spin-restricted. Each method has its own state of each charge, which is the lowest that it found, except that one with a spread carrier has to be 0.7 eV lower to count, and one with a carrier trapped elsewhere 0.5 eV. Charges that weren't tried can be lower, as the film itself can trap further carriers. A bond is any contact within 0.45 Å of the covalent radii's sum that no third atom bridges at over 80°. Formation energies have the Fermi level at the method's own valence edge, and exchange atoms with N₂ molecules. They leave out what the glass itself gained, where undoing the defect shows a gain.", "charges_tried": ["+1", "0", "−1", "−2", "−3"], "sites": 6, "levels": [{"charges": "+1/0", "above_valence_edge_in_hse06_ev": {"mean": 1.77, "standard_deviation": 0.21, "sites": 6}, "below_conduction_edge_in_hse06_ev": {"mean": 3.7, "standard_deviation": 0.34, "sites": 6}, "above_valence_edge_by_site_in_hse06_ev": [1.51, 1.51, 1.84, 1.96, 1.85, 1.94], "above_valence_edge_in_r2scan_ev": {"mean": 0.81, "standard_deviation": 0.23, "sites": 6}}, {"charges": "0/−1", "above_valence_edge_in_hse06_ev": {"mean": 2.8, "standard_deviation": 0.41, "sites": 6}, "below_conduction_edge_in_hse06_ev": {"mean": 2.66, "standard_deviation": 0.33, "sites": 6}, "above_valence_edge_by_site_in_hse06_ev": [2.98, 3.38, 2.64, 3.09, 2.43, 2.31], "above_valence_edge_in_r2scan_ev": {"mean": 1.9, "standard_deviation": 0.44, "sites": 6}}, {"charges": "−1/−2", "above_valence_edge_in_hse06_ev": {"mean": 3.27, "standard_deviation": 0.42, "sites": 6}, "below_conduction_edge_in_hse06_ev": {"mean": 2.19, "standard_deviation": 0.31, "sites": 6}, "above_valence_edge_by_site_in_hse06_ev": [3.67, 3.48, 3.63, 3.01, 2.59, 3.22], "above_valence_edge_in_r2scan_ev": {"mean": 2.22, "standard_deviation": 0.38, "sites": 6}}, {"charges": "−2/−3", "above_valence_edge_in_hse06_ev": {"mean": 3.55, "standard_deviation": 0.84, "sites": 6}, "below_conduction_edge_in_hse06_ev": {"mean": 1.91, "standard_deviation": 0.81, "sites": 6}, "above_valence_edge_by_site_in_hse06_ev": [3.31, 4.83, 2.9, 4.38, 2.88, 3.02], "above_valence_edge_in_r2scan_ev": {"mean": 2.74, "standard_deviation": 0.87, "sites": 6}}, {"charges": "0/−2", "above_valence_edge_in_hse06_ev": {"mean": 3.04, "standard_deviation": 0.35, "sites": 6}, "below_conduction_edge_in_hse06_ev": {"mean": 2.43, "standard_deviation": 0.22, "sites": 6}, "above_valence_edge_by_site_in_hse06_ev": [3.32, 3.43, 3.14, 3.05, 2.51, 2.76], "above_valence_edge_in_r2scan_ev": {"mean": 2.06, "standard_deviation": 0.37, "sites": 6}}, {"charges": "−1/−3", "above_valence_edge_in_hse06_ev": {"mean": 3.41, "standard_deviation": 0.49, "sites": 6}, "below_conduction_edge_in_hse06_ev": {"mean": 2.05, "standard_deviation": 0.42, "sites": 6}, "above_valence_edge_by_site_in_hse06_ev": [3.49, 4.16, 3.27, 3.69, 2.73, 3.12], "above_valence_edge_in_r2scan_ev": {"mean": 2.48, "standard_deviation": 0.53, "sites": 6}}], "vertical_levels": [{"from_charge": "+1", "to_charge": "0", "above_valence_edge_in_hse06_ev": {"mean": 4.52, "standard_deviation": 0.52, "sites": 4}, "below_conduction_edge_in_hse06_ev": {"mean": 0.97, "standard_deviation": 0.61, "sites": 4}, "above_valence_edge_by_site_in_hse06_ev": [4.27, null, 4.0, 5.21, 4.6, null], "notes_on_hse06": ["At 2 of the 6 sites there is no value, as a carrier lay away from the defect, the orbital nearest the gap wasn't the defect's, the changed state wasn't found on it, or a calculation failed. The mean leaves such sites out."]}, {"from_charge": "0", "to_charge": "+1", "above_valence_edge_in_hse06_ev": {"mean": -0.04, "sites": 1}, "below_conduction_edge_in_hse06_ev": {"mean": 5.35, "sites": 1}, "above_valence_edge_by_site_in_hse06_ev": [null, null, null, null, -0.04, null], "notes_on_hse06": ["At 5 of the 6 sites there is no value, as a carrier lay away from the defect, the orbital nearest the gap wasn't the defect's, the changed state wasn't found on it, or a calculation failed. The mean leaves such sites out.", "At 1 of the 6 sites it lies within the valence band."]}, {"from_charge": "0", "to_charge": "−1", "above_valence_edge_in_hse06_ev": {"mean": 4.85, "standard_deviation": 0.31, "sites": 6}, "below_conduction_edge_in_hse06_ev": {"mean": 0.61, "standard_deviation": 0.42, "sites": 6}, "above_valence_edge_by_site_in_hse06_ev": [4.58, 4.98, 4.53, 4.81, 5.4, 4.82], "notes_on_hse06": ["At 1 of the 6 sites it lies within the conduction band."]}, {"from_charge": "−1", "to_charge": "0", "above_valence_edge_in_hse06_ev": {"mean": 0.94, "standard_deviation": 0.8, "sites": 5}, "below_conduction_edge_in_hse06_ev": {"mean": 4.56, "standard_deviation": 0.72, "sites": 5}, "above_valence_edge_by_site_in_hse06_ev": [1.42, 1.78, 0.24, 1.33, -0.04, null], "notes_on_hse06": ["At 1 of the 6 sites it lies within the valence band.", "At 1 of the 6 sites there is no value, as a carrier lay away from the defect, the orbital nearest the gap wasn't the defect's, the changed state wasn't found on it, or a calculation failed. The mean leaves such sites out."]}, {"from_charge": "−2", "to_charge": "−1", "above_valence_edge_in_hse06_ev": {"mean": 0.93, "standard_deviation": 0.51, "sites": 3}, "below_conduction_edge_in_hse06_ev": {"mean": 4.57, "standard_deviation": 0.47, "sites": 3}, "above_valence_edge_by_site_in_hse06_ev": [null, 1.51, 0.75, 0.53, null, null], "notes_on_hse06": ["At 3 of the 6 sites there is no value, as a carrier lay away from the defect, the orbital nearest the gap wasn't the defect's, the changed state wasn't found on it, or a calculation failed. The mean leaves such sites out."]}, {"from_charge": "−2", "to_charge": "−3", "above_valence_edge_in_hse06_ev": {"mean": 5.33, "standard_deviation": 0.82, "sites": 6}, "below_conduction_edge_in_hse06_ev": {"mean": 0.13, "standard_deviation": 0.82, "sites": 6}, "above_valence_edge_by_site_in_hse06_ev": [4.59, 6.74, 5.09, 5.68, 4.52, 5.36], "notes_on_hse06": ["At 3 of the 6 sites it lies within the conduction band."]}, {"from_charge": "−3", "to_charge": "−2", "above_valence_edge_in_hse06_ev": {"mean": 2.02, "standard_deviation": 0.68, "sites": 5}, "below_conduction_edge_in_hse06_ev": {"mean": 3.48, "standard_deviation": 0.69, "sites": 5}, "above_valence_edge_by_site_in_hse06_ev": [1.92, 2.33, 1.28, 3.01, 1.57, null], "notes_on_hse06": ["At 1 of the 6 sites there is no value, as a carrier lay away from the defect, the orbital nearest the gap wasn't the defect's, the changed state wasn't found on it, or a calculation failed. The mean leaves such sites out."]}], "u_by_charge_in_hse06_ev": {"0": {"mean": 1.04, "standard_deviation": 0.57, "sites": 6}, "−1": {"mean": 0.46, "standard_deviation": 0.46, "sites": 6}, "−2": {"mean": 0.28, "standard_deviation": 0.89, "sites": 6}}, "states_in_hse06": [{"charge": "+1", "sites_by_where_its_carriers_lie": {"on or beside the defect": 6}, "sites_where_it_is_the_lowest_of_the_charges_tried_somewhere_in_the_gap": 6, "sites_by_unpaired_electrons": {"0": 4, "2": 2}, "sites_by_element_with_most_spin": {"N": 2}, "sites_with_a_new_bond_between_anions": {"N–O": 6}, "spin_on_the_added_N_where_the_state_has_unpaired_electrons": {"mean": 1.17, "standard_deviation": 0.08, "sites": 2}, "bonds_of_the_added_N": {"Al": {"mean_number": 1.8, "mean_length_angstrom": 2.02}, "O": {"mean_number": 1.3, "mean_length_angstrom": 1.33}}, "formation_energy_in_hse06_ev": {"mean": 2.43, "standard_deviation": 0.47, "sites": 6}, "formation_energy_in_r2scan_ev": {"mean": 3.28, "standard_deviation": 0.46, "sites": 6}}, {"charge": "0", "sites_by_where_its_carriers_lie": {"on or beside the defect": 6}, "sites_where_it_is_the_lowest_of_the_charges_tried_somewhere_in_the_gap": 6, "sites_by_unpaired_electrons": {"1": 6}, "sites_by_element_with_most_spin": {"N": 6}, "sites_with_a_new_bond_between_anions": {"N–O": 6}, "spin_on_the_added_N_where_the_state_has_unpaired_electrons": {"mean": 0.72, "standard_deviation": 0.07, "sites": 6}, "bonds_of_the_added_N": {"Al": {"mean_number": 2.0, "mean_length_angstrom": 1.95}, "O": {"mean_number": 1.0, "mean_length_angstrom": 1.37}}, "formation_energy_in_hse06_ev": {"mean": 4.2, "standard_deviation": 0.51, "sites": 6}, "formation_energy_in_r2scan_ev": {"mean": 4.09, "standard_deviation": 0.52, "sites": 6}}, {"charge": "−1", "sites_by_where_its_carriers_lie": {"on or beside the defect": 6}, "sites_where_it_is_the_lowest_of_the_charges_tried_somewhere_in_the_gap": 5, "sites_by_unpaired_electrons": {"0": 6}, "sites_with_a_new_bond_between_anions": {"N–O": 6}, "bonds_of_the_added_N": {"Al": {"mean_number": 2.5, "mean_length_angstrom": 1.88}, "O": {"mean_number": 1.0, "mean_length_angstrom": 1.52}}, "formation_energy_in_hse06_ev": {"mean": 7.0, "standard_deviation": 0.53, "sites": 6}, "formation_energy_in_r2scan_ev": {"mean": 6.0, "standard_deviation": 0.5, "sites": 6}}, {"charge": "−2", "sites_by_where_its_carriers_lie": {"on or beside the defect": 6}, "sites_where_it_is_the_lowest_of_the_charges_tried_somewhere_in_the_gap": 3, "sites_by_unpaired_electrons": {"1": 6}, "sites_by_element_with_most_spin": {"N": 6}, "spin_on_the_added_N_where_the_state_has_unpaired_electrons": {"mean": 0.84, "standard_deviation": 0.05, "sites": 6}, "bonds_of_the_added_N": {"Al": {"mean_number": 3.2, "mean_length_angstrom": 1.93}}, "formation_energy_in_hse06_ev": {"mean": 10.27, "standard_deviation": 0.55, "sites": 6}, "formation_energy_in_r2scan_ev": {"mean": 8.22, "standard_deviation": 0.55, "sites": 6}}, {"charge": "−3", "sites_where_it_is_the_lowest_of_the_charges_tried_somewhere_in_the_gap": 6, "sites_by_unpaired_electrons": {"0": 6}, "bonds_of_the_added_N": {"Al": {"mean_number": 3.5, "mean_length_angstrom": 1.88}}, "formation_energy_in_hse06_ev": {"mean": 13.82, "standard_deviation": 1.31, "sites": 6}, "formation_energy_in_r2scan_ev": {"mean": 10.96, "standard_deviation": 1.36, "sites": 6}}], "film": {"cells": 6, "atoms_in_a_cell": {"Al": 44, "O": 66}, "atoms_of_all_its_cells_by_number_of_bonds_in_r2scan": {"Al": {"4": 123, "5": 122, "6": 19}, "O": {"2": 13, "3": 342, "4": 41}}, "density_in_r2scan_rvv10_g_per_cm3": 3.18, "static_dielectric_constant_in_r2scan": 7.95, "electronic_dielectric_constant_in_r2scan": 2.79, "gap_in_hse06_ev": 5.46, "gap_in_r2scan_ev": 4.36, "cells_found_to_trap_one_hole_stably_with_nothing_added_in_hse06": "6 of 6", "level_of_that_hole_above_valence_edge_in_hse06_ev": {"mean": 0.62, "standard_deviation": 0.25, "sites": 6}, "cells_found_to_trap_one_electron_stably_with_nothing_added_in_hse06": "0 of 6"}, "run_times": ["a batch of r²SCAN relaxations in our DFT code, 203 runs (110 to 111 atoms): 11 to 722 s each on 16 vCPUs (AMD EPYC, Intel Xeon).", "a batch of r²SCAN single points in our DFT code, 6 runs (110 atoms): 9 to 12 s each on 16 vCPUs (AMD EPYC).", "a batch of HSE06 relaxations in our DFT code, 45 runs (2 to 111 atoms): 13 to 607 s each on 16 vCPUs (AMD EPYC).", "a batch of HSE06 single points in our DFT code, 12 runs (110 to 111 atoms): 19 to 996 s each on 16 vCPUs (AMD EPYC)."]}